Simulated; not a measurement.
{"formula": "RbH2PO2", "space_group": "Pnma", "property": "Bader charges", "method": {"name": "r²SCAN, with Bader's analysis of the density", "program": "our DFT code", "known_error": "In our tests on over 100 crystals, our DFT code's and VASP's mean charges of an element differed by 0.01 e in the median, and by about 0.3 e at most, in perchlorates, where our DFT code's match a calculation with all the electrons."}, "notes": ["A Bader charge is not an oxidation state: in a salt it's usually smaller, and in an alloy it also counts how the atoms share the space.", "Our own script averages the atoms' charges, and gives any maximum of the density on a bond between two like atoms of a non-metal or metalloid to those atoms.", "The remaining notes are on the crystal's structure and ground state.", "The gap in r²SCAN is typically 20 to 30% too narrow, by our tests."], "structure": {"cell": {"a": 7.887, "b": 6.444, "c": 7.528}, "sites": [["Rb", "4c", 0.1293, 0.25, 0.1394], ["H", "4c", -0.0177, 0.25, 0.5547], ["H", "4c", 0.2613, 0.25, 0.5509], ["P", "4c", 0.1232, 0.25, 0.6725], ["O", "8d", 0.1251, 0.0492, 0.7746]], "relaxed_in": "r²SCAN", "starting_structure": "a measured one from the Crystallography Open Database"}, "values": {"mean_charges_e": {"Rb": 0.89, "H": -0.6, "P": 3.43, "O": -1.56}, "mean_basin_volumes_Å3": {"Rb": 26.7, "H": 11.6, "P": 5.0, "O": 20.3}}, "ground_state": {"method": "r²SCAN", "program": "our DFT code", "energy_above_hull_meV_per_atom": 37, "magnetic_order": "none"}, "run_times": {"this_property": ["Our DFT code, r²SCAN single point with Bader charges (24 atoms, 120 k-points): 14 s on 16 vCPUs (Intel Xeon)."]}}